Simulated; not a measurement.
{"formula": "Y2TaPt3Si4", "space_group": "P-4m2", "property": "electric field gradients and quadrupole couplings", "method": {"name": "r²SCAN", "program": "dft", "known_error": "These runs use's own PAW data, which differ from the ground state's."}, "notes": ["The gradients are for atoms at rest. Vzz is the tensor's principal value of largest size. A coupling is the size of eQVzz/h, for the isotope's tabulated quadrupole moment Q (Stone, IAEA, INDC(NDS)-0833, 2021). A site's number counts its element's sites in the structure's order.", "Spin–orbit coupling is left out, which can move the gradients at and beside Ta and Pt. In our tests it moved some heavy elements' by next to nothing, and Bi's in Bi₂Se₃ by over half."], "caution": "Some of these results are doubtful; see the notes after them.", "values": {"sites": {"Y": {"Vzz_1e21_V_per_m2": -2.21, "asymmetry": 0.79}, "Ta": {"Vzz_1e21_V_per_m2": -2.28, "asymmetry": 0.0, "isotope": "181Ta", "quadrupole_coupling_size_MHz": 175, "highest_NQR_line_MHz": 37.5}, "Pt1": {"Vzz_1e21_V_per_m2": 23.1, "asymmetry": 0.0, "Vzz_axis": "along c"}, "Pt2": {"Vzz_1e21_V_per_m2": -5.01, "asymmetry": 0.41, "Vzz_axis": "at right angles to c"}, "Si1": {"Vzz_1e21_V_per_m2": -2.27, "asymmetry": 0.0}, "Si2": {"Vzz_1e21_V_per_m2": -2.41, "asymmetry": 0.0}, "Si3": {"Vzz_1e21_V_per_m2": 3.61, "asymmetry": 0.93}}}, "structure": {"cell": {"a": 4.141, "c": 10.293}, "sites": [["Y", "2g", 0, 0.5, 0.2611], ["Ta", "1a", 0, 0, 0], ["Pt", "1b", 0.5, 0.5, 0], ["Pt", "2g", 0, 0.5, 0.6205], ["Si", "1c", 0.5, 0.5, 0.5], ["Si", "1d", 0, 0, 0.5], ["Si", "2g", 0, 0.5, 0.8539]], "relaxed_in": "r²SCAN", "starting_structure": "a calculated one from the Alexandria database"}, "ground_state": {"method": "r²SCAN", "program": "dft", "energy_above_hull_meV_per_atom": 73, "magnetic_order": "none"}, "notes_on_the_results": {"notes": ["By Löwdin's projections in the DFT code, Pt1's d orbitals hold 8.90 electrons, and dxy + dx²−y² − (dxz + dyz)/2 − dz² is −0.07, with z along the axis of Vzz; Pt2's d orbitals hold 8.94 electrons, and dxy + dx²−y² − (dxz + dyz)/2 − dz² is +0.03, with z along the axis of Vzz. These counts move charge from anions to cations, so they compare only between sites with like neighbours, and to about 0.03 electron. A positive imbalance makes Vzz more positive, but uneven p orbitals, which aren't counted, often outweigh it.", "The gradient at Pt1 and Pt2 is what is left of large parts that cancel.", "At Y, Ta, Si1, Si2 and Si3, a coarser mesh of k-points may change the gradient by up to a quarter, or by 0.04 × 10²¹ V/m² where it is small.", "We haven't compared a gradient at Pt1 and Pt2 with measurement, so the known error doesn't cover it.", "Where the asymmetry is near 1, Vzz's sign and axis say little."]}, "run_times": {"this_property": ["r²SCAN single point with electric field gradients (10 atoms, 2,250 k-points): 90 s on 4 vCPUs (Intel Xeon).", "r²SCAN single point with electric field gradients on a coarser k-mesh as a check (10 atoms, 1,024 k-points): 96 s on 4 vCPUs (Intel Xeon).", "r²SCAN single point (10 atoms, 486 k-points): 28 s on 4 vCPUs (AMD EPYC).", "Together these used 14 vCPU-minutes."]}}